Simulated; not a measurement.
{"formula": "Hf3MnRu2", "space_group": "P4/mmm", "property": "magnetic moments under pressure", "method": {"name": "r²SCAN, from cells of slightly less and more volume with the shape and atoms relaxed, at 0 K", "program": "dft", "known_error": "In our tests of r²SCAN on three strongly magnetic metals, the net moment's fall with pressure was within 12% of the measured one in two of them, but three times too small in YFe₂, and in 29 crystals whose d ln m/d ln V was 1 or more, another meta-GGA found no magnetic order in half, and typically differed by a factor of two in the rest."}, "notes": ["The values leave out spin–orbit coupling.", "The remaining notes are on the crystal's structure and ground state.", "r²SCAN can give a metal moments that are too large, or that the real one lacks, and can choose the wrong order."], "structure": {"cell": {"a": 3.222, "c": 9.752}, "sites": [["Hf", "1a", 0, 0, 0], ["Hf", "2g", 0, 0, 0.331], ["Mn", "1d", 0.5, 0.5, 0.5], ["Ru", "2h", 0.5, 0.5, 0.1651]], "relaxed_in": "r²SCAN", "starting_structure": "a calculated one from the Alexandria database"}, "values": {"log_moment_slope_with_log_volume": 2.71, "hydrostatic_bulk_modulus_GPa": 153}, "ground_state": {"method": "r²SCAN", "program": "dft", "energy_above_hull_meV_per_atom": 49, "magnetic_order": "antiferromagnetic"}, "notes_on_the_results": {"notes": ["With 2% less and more volume (steps of 0.02 in ln V), and the shape and atoms relaxed, in the same magnetic order, the pressure changes by +3.21 and −2.91 GPa, which is a bulk modulus of 153 GPa. Each 1% of volume changes a by 0.31% and c by 0.38%.", "The integral of the spin density's size, which is 0.67 μB per atom, changes by −5.82% when squeezed and by +5.01% when stretched, so d ln m/d ln V is 2.71."]}, "run_times": {"this_property": ["r²SCAN relaxation in a fixed cell, 7 runs (12 atoms, 484 k-points, spin-polarised): from 42 s (2 steps) to 85 s (4 steps) on 16 vCPUs (AMD EPYC), summing to 6.7 min."]}}